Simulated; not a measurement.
{"formula": "Rb4NaPu3O8", "space_group": "R-3m", "property": "relaxed structure and formation energy", "method": {"name": "r²SCAN", "program": "dft", "known_error": "On compounds of Pa to Cm in our tests, with or without rVV10, it missed over 50 measured formation enthalpies by 0.07 to 0.08 eV per atom and 147 volumes by 2.2% on average."}, "notes": ["A learned potential took the relaxation's first steps, and DFT finished it. No distortion of lower symmetry was looked for, except any that an order of spins or orbitals brings, so the crystal may be unstable against one.", "The values with spin–orbit coupling rest on a further run, with no atom moved and the spins started along c. All the others leave it out. With Pa to Cm we haven't tested the coupling's effect on the formation energy against measurement, and it can differ much between functionals and between programs.", "The hull is built from a list of measured and predicted phases of these elements, in the same method. Most of those were relaxed by a learned potential and then loosely by DFT, which in a few left the potential's cell as it was.", "In our tests the cohesive energies of Th to Cm missed by up to 1 eV per atom.", "The density takes Pu's mass number as 244.", "The states at the Fermi level are averaged over about 0.1 eV.", "A label such as Rb1 counts that element's sites, in the structure's order.", "The formation energy is relative to bcc Rb, bcc Na, distorted δ-Pu (not its usual form, antiferromagnetic in r²SCAN, unlike the real metal) and O₂ molecules.", "Our list of phases has no other structure of this formula, so none was compared.", "A partly filled 5f shell has several states in r²SCAN, and a calculation can end in one that is up to 0.1 eV per atom above the lowest, with another gap and another ranking of the magnetic orders.", "The moments on plutonium are the spins alone, without the orbital moment, which opposes the spin and is usually as large or larger. The real moments on plutonium, and their order, may be quite different, or they may vanish.", "Plutonium has no stable isotope, so this crystal is radioactive.", "r²SCAN can give a metal moments that are too large, or that the real one lacks, and can choose the wrong order."], "caution": "Some of these results are doubtful; see the notes after them.", "values": {"formation_energy_eV_per_atom": -2.556, "energy_above_hull_meV_per_atom": 0, "cohesive_energy_eV_per_atom": 4.84, "band_gap_eV": 0.0, "states_at_fermi_level_per_eV_per_atom": 0.55, "unenhanced_sommerfeld_coefficient_mJ_per_K2_per_mol_of_atoms": 1.3, "density_g_per_cm3": 7.15, "volume_Å3_per_atom": 17.79, "magnetic_order": "ferromagnetic", "kind_of_order_is_decided_in_this_method": false, "net_moment_μB_per_formula_unit": 13.0, "formation_energy_with_spin_orbit_eV_per_atom": -2.57, "band_gap_with_spin_orbit_eV": 0.0, "states_at_fermi_level_with_spin_orbit_per_eV_per_atom": 0.53, "dimensions_of_bonding": 3, "is_polar": false, "nearest_neighbours_Å": {"Pu–O": 2.28, "Na–O": 2.52, "Rb–O": 2.81}, "neighbours": {"Rb1": "6 O at 2.81 Å", "Rb2": "6 O (2 at 2.91 and 4 at 3.01 Å) [RbO₆ octahedron, angles 74 to 106°]", "Na": "6 O at 2.52 Å [NaO₆ octahedron, angles 79 to 101°]", "Pu": "6 O (4 at 2.28 and 2 at 2.37 Å) [PuO₆ octahedron, angles 80 to 100°]", "O1": "3 Pu at 2.37 Å and 3 Rb at 2.91 Å", "O2": "2 Pu at 2.28 Å (103° apart), 1 Na at 2.52 Å and 3 Rb (1 at 2.81 and 2 at 3.01 Å)"}, "shortest_distances_of_other_pairs_Å": {"Rb–Rb": 3.56, "Na–Pu": 3.56, "Pu–Pu": 3.56, "Rb–Na": 3.83, "Rb–Pu": 3.83}, "lowest_mixture_of_other_formulas": [{"formula": "Rb2PuO3", "space_group": "C2/m", "share_of_atoms": 0.613, "formation_energy_eV_per_atom": -2.475, "structure_is_by_analogy": true}, {"formula": "Na2PuO3", "space_group": "C2/c", "share_of_atoms": 0.188, "formation_energy_eV_per_atom": -2.598, "structure_is_by_analogy": true}, {"formula": "Pu13O24", "space_group": "P1", "share_of_atoms": 0.154, "formation_energy_eV_per_atom": -3.567, "structure_is_by_analogy": true}, {"formula": "Rb", "share_of_atoms": 0.046}], "energy_above_that_mixture_meV_per_atom": -3}, "structure": {"cell": {"a": 7.13, "c": 19.399}, "sites": [["Rb", "3a", 0, 0, 0], ["Rb", "9e", 0.5, 0, 0], ["Na", "3b", 0, 0, 0.5], ["Pu", "9d", 0.5, 0, 0.5], ["O", "6c", 0, 0, 0.2274], ["O", "18h", 0.1512, 0.8488, 0.1079]], "relaxed_in": "r²SCAN", "before_relaxation": {"source": "a calculated one from the Alexandria database", "space_group": "R-3m", "cell": {"a": 7.132, "c": 19.554}, "sites": [["Rb", "3a", 0, 0, 0], ["Rb", "9e", 0.5, 0, 0], ["Na", "3b", 0, 0, 0.5], ["Pu", "9d", 0.5, 0, 0.5], ["O", "6c", 0, 0, 0.2279], ["O", "18h", 0.151, 0.849, 0.109]]}}, "notes_on_the_results": {"notes": ["Through its 6 O, Na shares edges with 6 Pu. Through its 6 O, Pu shares edges with 2 Na and 4 Pu. That count leaves out Rb.", "The magnetic order is undecided, since the lowest states are too close to rank with confidence.", "Any gap is under 0.05 eV. Its Fermi level lies less than 0.1 eV above a gap of about 0.6 eV, with 1 electron between them for every 16 atoms. r²SCAN puts the filled 5f levels of plutonium too high and the empty ones too low, which can close a gap, and then makes its magnetic order unreliable. Such salts are usually insulators, so the real crystal may well have a gap."]}, "run_times": {"relaxation_and_ground_state": ["The learned potential PET-OMat, first guess at the structure, which DFT may not use (16 atoms): 13 s on 4 vCPUs (Intel Xeon).", "r²SCAN single point, 2 runs (16 atoms, spin-polarised): 38 s (50 k-points) and 52 s (4×4×4 k-mesh, light settings) on 4 vCPUs (Intel Xeon).", "r²SCAN single point, 10 runs (spin-polarised): from 13 s (16 atoms, 4×4×4 k-mesh, light settings) to 2.2 min (64 atoms, 16 k-points, light settings) on 16 vCPUs (Intel Xeon), summing to 11 min.", "r²SCAN relaxation (16 atoms, 162 k-points, spin-polarised, 6 steps): 1.7 min on 16 vCPUs (Intel Xeon).", "r²SCAN single point with band energies, 2 runs (16 atoms, 800 k-points, spin-polarised): 1.7 min (bands at 29 k-points) and 1.8 min (bands at 102 k-points) on 16 vCPUs (Intel Xeon).", "r²SCAN single point with density of states (16 atoms, 4×4×4 k-mesh, 8×8×8 k-mesh for the density of states, spin-polarised): 25 s on 16 vCPUs (Intel Xeon).", "r²SCAN+SOC single point with density of states (16 atoms, 4×4×4 k-mesh, 8×8×8 k-mesh for the density of states): 4.2 min on 16 vCPUs (Intel Xeon).", "Together these used 5.7 vCPU-hours."]}}